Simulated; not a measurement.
{"formula": "CoIrZn6", "space_group": "Pmm2", "property": "surface energy and work function", "of": {"face": "(0 1 0)", "terminations": ["CoZn, with 2 Zn at 1.29 Å beneath it as cut", "2 Zn, with IrZn at 1.32 Å beneath it as cut"]}, "method": {"name": "r²SCAN on a slab", "program": "dft", "known_error": "In our r²SCAN tests on four faces of Fe and Ni, work functions were 0.25 to 1.0 eV too low, and Fe's mean surface energy matched measurement; other magnets' are untested."}, "notes": ["The slab was started in the crystal's magnetic order, and no other was tried at the face.", "The surface stress is rough: in our test on one face of a metal, it went from 0.8 to 1.9 N/m with the mesh and the thickness.", "The moments are sizes, for each element's outermost atoms, however deep those lie. Each is within a sphere whose radius is about 0.4 of its atom's shortest bond, so a change in that bond at the face changes the value by that alone.", "The cut breaks 29.6 Zn–Zn (2.53 to 2.82 Å), 24.7 Co–Zn (2.61 to 2.70 Å) and 4.9 Ir–Zn (2.61 Å) bonds per nm², for the two new faces together.", "The slab's two sides differ, so its energy and stress are their means, and any pair of numbers is in the order of the terminations.", "The slab is bare and stoichiometric. A learned potential (PET-OMat) chose its cut and starting positions, from which r²SCAN relaxed it, with its middle held. A reconstruction may have been missed, and no other thickness was tried.", "The values leave out spin–orbit coupling.", "The remaining notes are on the crystal's structure and ground state.", "r²SCAN puts the magnetic metals Cr, Fe and Co too low in energy beside many of their compounds, so one that has been made can seem unstable, most of all where that element is among its competing phases.", "r²SCAN can give a metal moments that are too large, or that the real one lacks, and can choose the wrong order."], "structure": {"cell": {"a": 4.252, "b": 5.218, "c": 4.765}, "sites": [["Co", "1a", 0, 0, 0], ["Ir", "1d", 0.5, 0.5, 0.3219], ["Zn", "1b", 0, 0.5, 0.0049], ["Zn", "1c", 0.5, 0, 0.2922], ["Zn", "2g", 0, 0.2421, 0.4995], ["Zn", "2h", 0.5, 0.2504, 0.8173]], "relaxed_in": "r²SCAN", "starting_structure": "a calculated one from the Open Quantum Materials Database", "slab": {"atoms": 32, "thickness_A": 10.4, "surface_cell": {"a": 6.39, "b": 6.39, "gamma": 96.5}}}, "values": {"mean_surface_energy_J_per_m2": 1.43, "work_function_eV": [4.74, 3.95], "mean_tensile_surface_stress_averaged_over_directions_N_per_m": 1.5, "outer_atoms_move_out_from_slab_middle_A": [{"Co": -0.13, "Zn": 0.04}, {"Zn": -0.08}], "moment_within_spheres_of_topmost_atoms_μB": [{"Co": 1.9}, {"Co": 1.44}], "their_moment_within_spheres_in_the_crystal_μB": [{"Co": 1.38}, {"Co": 1.38}]}, "ground_state": {"method": "r²SCAN", "program": "dft", "energy_above_hull_meV_per_atom": 66, "magnetic_order": "antiferromagnetic"}, "notes_on_the_results": {"notes": ["Another cut of this face gives 1.44 J/m², as the mean of its two sides."]}, "run_times": {"this_property": ["The learned potential PET-OMat, first guess at the structure, which DFT may not use (16 atoms): 11 s on 4 vCPUs (Intel Xeon).", "The learned potential PET-OMat, screening and relaxations of candidate slabs, 3 runs (at most 96 atoms): from 29 s (1 face) to 2.9 min (12 faces) on 16 vCPUs, summing to 4.0 min.", "r²SCAN relaxation in a fixed cell, 4 runs (spin-polarised, cell with vacuum): from 3.2 min (48 atoms, 35 k-points, 5 steps) to 8.2 min (48 atoms, 28 k-points, 5 steps) on 16 vCPUs (Intel Xeon), summing to 21 min.", "r²SCAN single point, 7 runs (spin-polarised): from 50 s (16 atoms, 1,053 k-points) to 6.0 min (48 atoms, 66 k-points, cell with vacuum) on 16 vCPUs, summing to 18 min.", "Together these used 12 vCPU-hours.", "These runs were for 4 cuts of its faces together."]}}